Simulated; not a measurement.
{"material": "amorphous Si₀.₆Sc₀.₄O₁.₈ on Si₃Ge", "family": "amorphous insulators on silicon, germanium and other cubic channels", "design": {"channel": "Si3Ge", "host": "Si", "guest": "Sc", "share": 0.4, "nitrogen": 0}, "what": "one cell of amorphous Si₀.₆Sc₀.₄O₁.₈", "formula": "Sc16O72Si24", "method": "Quenched from the melt with the learned potential PET-MAD, which also gave the vibrations, and relaxed with its cell in r²SCAN (our DFT code). The gap with vibrations is from one snapshot, so its difference from the gap at rest is noisy. A gap is at Γ. It passes over one filled level for every 20 anions, and up to as many empty ones that are spread over fewer than ten atoms. The optical permittivity is from r²SCAN in VASP.", "check_against_measurements": {"summary": "This method failed its check, against internal photoemission from one group on 12 channels and photoemission from seven groups on silicon. Between channels, a change in the insulator's conduction edge over the channel's valence edge was 0.68 eV off (root mean square), where 0.5 was allowed and predicting no change gives 0.70. A change of insulator was 0.69 eV off for electrons, against 0.64, and 0.87 for holes, against 0.92. Without silica, both were about twice as far off as predicting no change. Against internal photoemission, the conduction edges of insulators other than silica lay 0.5 eV too low on silicon, on average, and 0.5 eV too high on germanium. Barriers for holes were 0.7 eV too high on average, and Al₂O₃'s and HfO₂'s on silicon 0.9 to 2.3 eV too high. Nine of the alloy channels weren't compared, SiGe among them. The channel's gap, which the barrier for electrons subtracts, is unchecked, as are the density, the permittivity and the bonds.", "properties": {}}, "caveats": ["By our own rule, a cell is partly crystallised if its cations' strongest Bragg peak is over half a perfect crystal's. Glassy ones have 0.15 to 0.4 of it, and some lie between.", "The hybrid's gaps of these glasses can miss those of real films by about 2 eV either way. Silica's is 9.9 eV against a measured 8.9 (Afanas'ev and Stesmans, 2000)."], "quench_ps": 13.8, "partly_crystallised": false, "density_g_cm3": 2.614, "optical_permittivity_zz": 2.71, "gap_ev": {"r2scan": 5.076, "hse06": 6.382, "dielectric_dependent_pbe0": 8.12, "dielectric_dependent_pbe0_with_vibrations": 7.926}, "cations": {"Sc": {"anions_around": 5.438, "median_bond_angstrom": 2.114}, "Si": {"anions_around": 4.042, "median_bond_angstrom": 1.622}}, "largest_force_left_ev_angstrom": 0.04, "structure_from_learned_potential": {"lattice_angstrom": [[11.75, 0.0, 0.0], [0.0, 11.75, 0.0], [0.0, 0.0, 11.75]], "sites_fractional": [["O", 0.8878, 0.0182, 0.6477], ["O", 0.5772, 0.4887, 0.911], ["O", 0.0039, 0.248, 0.1991], ["Si", 0.2792, 0.5333, 0.5455], ["O", 0.1771, 0.6252, 0.206], ["Si", 0.0182, 0.1661, 0.3077], ["Si", 0.5299, 0.5489, 0.2464], ["O", 0.5429, 0.9225, 0.6389], ["Si", 0.6107, 0.3278, 0.2911], ["O", 0.165, 0.5298, 0.6214], ["O", 0.8031, 0.5789, 0.961], ["O", 0.2417, 0.428, 0.8226], ["O", 0.6837, 0.452, 0.7404], ["O", 0.6073, 0.7522, 0.7549], ["O", 0.0057, 0.8323, 0.9883], ["Si", 0.4061, 0.3893, 0.408], ["Sc", 0.4595, 0.1685, 0.7623], ["Si", 0.77, 0.1989, 0.9386], ["O", 0.3176, 0.2174, 0.8841], ["Si", 0.467, 0.5215, 0.9891], ["O", 0.6004, 0.7, 0.5148], ["Sc", 0.7803, 0.6874, 0.5594], ["Sc", 0.0984, 0.5143, 0.8087], ["Si", 0.633, 0.7399, 0.3843], ["O", 0.7294, 0.9484, 0.7947], ["O", 0.1508, 0.9382, 0.44], ["O", 0.1057, 0.2671, 0.0059], ["O", 0.806, 0.6229, 0.7077], ["Sc", 0.9656, 0.9475, 0.1188], ["O", 0.1434, 0.1707, 0.3662], ["O", 0.7276, 0.2612, 0.3208], ["O", 0.9439, 0.9903, 0.8593], ["Sc", 0.4528, 0.1213, 0.1916], ["O", 0.4286, 0.495, 0.3224], ["O", 0.9419, 0.8019, 0.5515], ["O", 0.3169, 0.3037, 0.3542], ["Si", 0.2418, 0.8461, 0.4805], ["O", 0.4034, 0.0502, 0.0463], ["Sc", 0.618, 0.2354, 0.5558], ["O", 0.6877, 0.3071, 0.9218], ["O", 0.4962, 0.0315, 0.8455], ["Sc", 0.4634, 0.7552, 0.6218], ["O", 0.3079, 0.7539, 0.7721], ["O", 0.8077, 0.1559, 0.8117], ["O", 0.7777, 0.3279, 0.5276], ["Si", 0.1809, 0.6472, 0.3376], ["Si", 0.1757, 0.7796, 0.7333], ["Sc", 0.8404, 0.4539, 0.654], ["Sc", 0.0138, 0.8812, 0.366], ["O", 0.1148, 0.0163, 0.9971], ["O", 0.6954, 0.1047, 0.0043], ["O", 0.6131, 0.249, 0.7247], ["Si", 0.0585, 0.9283, 0.9053], ["O", 0.1373, 0.8966, 0.7964], ["Si", 0.8343, 0.3124, 0.4004], ["Si", 0.6508, 0.8753, 0.7086], ["O", 0.5001, 0.5613, 0.1148], ["O", 0.9254, 0.2076, 0.4019], ["O", 0.8591, 0.9573, 0.4291], ["O", 0.9255, 0.608, 0.1548], ["O", 0.0328, 0.5717, 0.9671], ["O", 0.3671, 0.8807, 0.5248], ["O", 0.1782, 0.785, 0.5929], ["O", 0.0797, 0.6836, 0.7495], ["Si", 0.6775, 0.0017, 0.0927], ["Sc", 0.8998, 0.5874, 0.325], ["O", 0.4148, 0.6295, 0.9221], ["O", 0.6088, 0.0465, 0.206], ["O", 0.7674, 0.6976, 0.3753], ["O", 0.6372, 0.4611, 0.263], ["O", 0.7455, 0.8567, 0.6028], ["Si", 0.8646, 0.9159, 0.5598], ["O", 0.2164, 0.728, 0.9774], ["Sc", 0.0858, 0.6984, 0.0826], ["O", 0.363, 0.4213, 0.5342], ["Si", 0.2717, 0.179, 0.3202], ["O", 0.3756, 0.0894, 0.3544], ["O", 0.4024, 0.8511, 0.9446], ["Si", 0.9133, 0.5403, 0.0324], ["O", 0.6355, 0.0908, 0.4664], ["O", 0.5292, 0.2695, 0.2016], ["O", 0.2254, 0.5429, 0.4163], ["O", 0.0219, 0.8241, 0.2101], ["Si", 0.3389, 0.3553, 0.8785], ["O", 0.9719, 0.4355, 0.7414], ["O", 0.9211, 0.4054, 0.06], ["Sc", 0.6991, 0.6042, 0.8358], ["O", 0.381, 0.4139, 0.9978], ["Si", 0.4746, 0.9651, 0.9626], ["O", 0.6165, 0.876, 0.3739], ["O", 0.5369, 0.3304, 0.4184], ["O", 0.4581, 0.1519, 0.5941], ["O", 0.8861, 0.2017, 0.0133], ["O", 0.2573, 0.7565, 0.3766], ["Si", 0.9849, 0.2848, 0.0665], ["Sc", 0.7138, 0.0084, 0.3415], ["Si", 0.8423, 0.0286, 0.7787], ["Sc", 0.0414, 0.6454, 0.5746], ["O", 0.8818, 0.4251, 0.3423], ["Sc", 0.4783, 0.0176, 0.4989], ["O", 0.5593, 0.6749, 0.2894], ["O", 0.3656, 0.634, 0.5781], ["O", 0.8985, 0.5656, 0.5213], ["O", 0.2759, 0.17, 0.1817], ["O", 0.4626, 0.3467, 0.8068], ["Si", 0.3332, 0.7394, 0.9131], ["Sc", 0.2247, 0.1488, 0.0171], ["O", 0.7936, 0.9549, 0.1502], ["O", 0.5915, 0.9183, 0.0249], ["Si", 0.6083, 0.3654, 0.8198], ["O", 0.9971, 0.036, 0.2668], ["O", 0.0503, 0.676, 0.3905]]}, "structure_after_r2scan": {"lattice_angstrom": [[11.604, 0.096, 0.029], [0.096, 11.973, 0.106], [0.029, 0.106, 11.638]], "sites_fractional": [["O", 0.8906, 0.0148, 0.6473], ["O", 0.5779, 0.4849, 0.9128], ["O", 0.0024, 0.2464, 0.2005], ["Si", 0.2849, 0.5371, 0.5502], ["O", 0.1813, 0.6268, 0.2045], ["Si", 0.0163, 0.1611, 0.3078], ["Si", 0.5268, 0.5493, 0.2478], ["O", 0.5409, 0.9234, 0.641], ["Si", 0.6086, 0.3292, 0.2889], ["O", 0.1711, 0.5336, 0.6295], ["O", 0.8012, 0.5767, 0.9627], ["O", 0.2387, 0.4245, 0.8263], ["O", 0.6831, 0.4505, 0.7388], ["O", 0.6087, 0.7555, 0.7593], ["O", 0.0068, 0.8316, 0.9847], ["Si", 0.4024, 0.3887, 0.4091], ["Sc", 0.4597, 0.1719, 0.7673], ["Si", 0.7698, 0.1966, 0.9366], ["O", 0.3224, 0.2208, 0.8938], ["Si", 0.4669, 0.5226, 0.9895], ["O", 0.6029, 0.7052, 0.5161], ["Sc", 0.7827, 0.6916, 0.559], ["Sc", 0.0985, 0.5168, 0.8084], ["Si", 0.6326, 0.7392, 0.3816], ["O", 0.7271, 0.9534, 0.7949], ["O", 0.1507, 0.9362, 0.4348], ["O", 0.1035, 0.2602, 0.0032], ["O", 0.8024, 0.6186, 0.7049], ["Sc", 0.9666, 0.9478, 0.1144], ["O", 0.1419, 0.1663, 0.3683], ["O", 0.7277, 0.2643, 0.3194], ["O", 0.9428, 0.9924, 0.8633], ["Sc", 0.4525, 0.1258, 0.1906], ["O", 0.4232, 0.4931, 0.3213], ["O", 0.944, 0.8005, 0.5525], ["O", 0.309, 0.3065, 0.3608], ["Si", 0.2448, 0.8458, 0.4751], ["O", 0.3971, 0.0448, 0.0519], ["Sc", 0.6182, 0.2324, 0.5551], ["O", 0.6869, 0.3044, 0.9222], ["O", 0.4882, 0.0301, 0.8471], ["Sc", 0.4645, 0.7578, 0.6232], ["O", 0.3114, 0.7576, 0.7689], ["O", 0.8104, 0.1565, 0.8086], ["O", 0.7763, 0.3253, 0.5287], ["Si", 0.1836, 0.6524, 0.336], ["Si", 0.1761, 0.78, 0.7301], ["Sc", 0.8406, 0.4545, 0.6499], ["Sc", 0.0137, 0.8774, 0.3627], ["O", 0.1188, 0.0109, 0.9944], ["O", 0.6947, 0.1005, 0.9982], ["O", 0.6127, 0.25, 0.7252], ["Si", 0.0605, 0.9271, 0.9024], ["O", 0.1363, 0.8967, 0.7895], ["Si", 0.8345, 0.3099, 0.4008], ["Si", 0.6502, 0.8771, 0.7122], ["O", 0.4979, 0.565, 0.1148], ["O", 0.9225, 0.202, 0.4034], ["O", 0.8594, 0.9546, 0.4289], ["O", 0.9268, 0.6032, 0.1561], ["O", 0.0329, 0.5715, 0.9671], ["O", 0.3702, 0.8802, 0.5199], ["O", 0.1819, 0.7832, 0.5885], ["O", 0.0796, 0.6867, 0.7478], ["Si", 0.6766, 0.0012, 0.091], ["Sc", 0.9013, 0.5832, 0.3291], ["O", 0.4191, 0.6305, 0.9176], ["O", 0.609, 0.0503, 0.2041], ["O", 0.7684, 0.6957, 0.3727], ["O", 0.6349, 0.4608, 0.2633], ["O", 0.7467, 0.8574, 0.6063], ["Si", 0.8666, 0.9141, 0.5615], ["O", 0.2153, 0.7242, 0.9713], ["Sc", 0.0837, 0.697, 0.0808], ["O", 0.3645, 0.4233, 0.5371], ["Si", 0.2704, 0.184, 0.3223], ["O", 0.3778, 0.0968, 0.3564], ["O", 0.4003, 0.8491, 0.9485], ["Si", 0.9135, 0.5373, 0.0338], ["O", 0.6338, 0.0886, 0.4654], ["O", 0.5283, 0.2721, 0.1988], ["O", 0.2241, 0.5521, 0.423], ["O", 0.024, 0.8243, 0.2053], ["Si", 0.3393, 0.3565, 0.8847], ["O", 0.9718, 0.4409, 0.7408], ["O", 0.9226, 0.4038, 0.0587], ["Sc", 0.6963, 0.601, 0.8355], ["O", 0.3795, 0.4187, 0.0015], ["Si", 0.4691, 0.9626, 0.9657], ["O", 0.6183, 0.8727, 0.3664], ["O", 0.5338, 0.3278, 0.4171], ["O", 0.4579, 0.1534, 0.5981], ["O", 0.8832, 0.2017, 0.016], ["O", 0.2615, 0.7586, 0.3712], ["Si", 0.983, 0.2825, 0.0665], ["Sc", 0.7129, 0.0046, 0.3405], ["Si", 0.8421, 0.0297, 0.7782], ["Sc", 0.047, 0.646, 0.5714], ["O", 0.8856, 0.4219, 0.3469], ["Sc", 0.4761, 0.0216, 0.503], ["O", 0.555, 0.6714, 0.2934], ["O", 0.3736, 0.6333, 0.5801], ["O", 0.9033, 0.5684, 0.5191], ["O", 0.2759, 0.1785, 0.1824], ["O", 0.4621, 0.3486, 0.8089], ["Si", 0.3354, 0.7395, 0.9111], ["Sc", 0.2244, 0.1445, 0.0187], ["O", 0.7935, 0.953, 0.1493], ["O", 0.5894, 0.9187, 0.0275], ["Si", 0.6081, 0.3651, 0.8194], ["O", 0.9971, 0.035, 0.2634], ["O", 0.0508, 0.6827, 0.3874]]}, "run_times": ["r²SCAN and HSE06 on the channel's crystal in our DFT code (8 atoms): 120 s on 16 vCPUs (Intel Xeon).", "melt, quench and vibrations of the glass with PET-MAD, 6 runs (112 atoms): 978 to 3,005 s each on 4 vCPUs (AMD EPYC, Intel Xeon).", "r²SCAN relaxation of the glass in our DFT code, 6 runs (112 atoms): 117 to 459 s each on 16 vCPUs (AMD EPYC).", "levels of the glass in our DFT code, once with HSE06 and twice with dielectric-dependent PBE0, 6 runs (112 atoms): 226 to 379 s each on 16 vCPUs (AMD EPYC, Intel Xeon).", "melt and quench of the insulator on the channel with PET-MAD, 10 runs (230 atoms): 739 to 1,577 s each on 16 vCPUs (AMD EPYC, Intel Xeon).", "r²SCAN relaxation of the stack in our DFT code, 10 runs (230 atoms): 139 to 426 s each on 16 vCPUs (AMD EPYC, Intel Xeon)."]}